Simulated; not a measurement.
{"formula": "ScV5Ru6", "space_group": "Cmmm", "property": "Mössbauer parameters", "of": {"nucleus": "99Ru"}, "method": {"name": "r²SCAN", "program": "dft", "known_error": "In our tests its isomer shifts missed 11 measured ones by 0.06 mm/s on average, of a range of 1.9."}, "notes": ["The parameters are for atoms at rest. Velocities are for the γ ray of 89.4 keV. The coupling is eQVzz, for the excited level's tabulated quadrupole moment Q of +231 mb (Stone, IAEA, INDC(NDS)-0833, 2021). A site's number counts its element's sites in the structure's order.", "The hyperfine field rests on the calculated magnetic order, leaves out its orbital and dipolar parts, which can be as large, and isn't given as a value. In our tests on two oxides, with parallel spins, it was 0.9 and 2.9 times the measured one.", "The isomer shift is against Ru metal, from the density at the nucleus by a straight line that is fitted to the measured shifts of 11 sites. Four of those are complex ions, which we calculated in salts of our own choice. We haven't compared this nucleus's calculated couplings with measured ones.", "The gradients are those of the magnetic state, whose order, uneven filling of the orbitals or slight distortion can give a site a gradient or an asymmetry that the structure's symmetry forbids.", "The remaining notes are on the crystal's structure and ground state.", "r²SCAN can give a metal moments that are too large, or that the real one lacks, and can choose the wrong order."], "structure": {"cell": {"a": 4.242, "b": 12.761, "c": 6.16}, "sites": [["Sc", "2a", 0, 0, 0], ["V", "2d", 0, 0, 0.5], ["V", "4i", 0, 0.3263, 0], ["V", "4j", 0, 0.3333, 0.5], ["Ru", "4l", 0, 0.5, 0.2642], ["Ru", "8n", 0, 0.1688, 0.2652]], "relaxed_in": "r²SCAN", "starting_structure": "a calculated one from the Alexandria database"}, "values": {"sites": {"Ru1": {"isomer_shift_mm_per_s": 0.02, "quadrupole_coupling_mm_per_s": -0.19, "Vzz_1e21_V_per_m2": -2.4, "asymmetry": 0.28, "Vzz_axis": "along b", "contact_hyperfine_field_T": null}, "Ru2": {"isomer_shift_mm_per_s": 0.05, "quadrupole_coupling_mm_per_s": 0.21, "Vzz_1e21_V_per_m2": 2.72, "asymmetry": 0.0, "Vzz_axis": "at 18° to its shortest bond (to V)", "contact_hyperfine_field_T": null}}, "mean_isomer_shift_mm_per_s": 0.04}, "ground_state": {"method": "r²SCAN", "program": "dft", "energy_above_hull_meV_per_atom": 29, "magnetic_order": "ferromagnetic"}, "notes_on_the_results": {"notes": ["At Ru1 the calculation gives a contact hyperfine field of −3.6 T, counted as positive along the crystal's net spin moment.", "At Ru2 the calculation gives a contact hyperfine field of −4.4 T, counted as positive along the crystal's net spin moment.", "By Löwdin's projections, Ru1's d orbitals hold 7.39 electrons, and dxy + dx²−y² − (dxz + dyz)/2 − dz² is +0.04, with z along the axis of Vzz; Ru2's d orbitals hold 7.38 electrons, and dxy + dx²−y² − (dxz + dyz)/2 − dz² is −0.04, with z along the axis of Vzz. These counts move charge from anions to cations, so they compare only between sites with like neighbours, and to about 0.03 electron. A positive imbalance makes Vzz more positive, but uneven p orbitals, which aren't counted, often outweigh it."]}, "run_times": {"this_property": ["r²SCAN single point with electric field gradients, 2 runs (12 atoms, spin-polarised): 45 s (540 k-points) and 63 s (1,050 k-points) on 16 vCPUs (AMD EPYC).", "r²SCAN single point (12 atoms, 540 k-points, spin-polarised): 55 s on 16 vCPUs (Intel Xeon).", "Together these used 43 vCPU-minutes."]}}